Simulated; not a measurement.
{"formula": "Cu2SiS3", "space_group": "Cc", "property": "phonon spectrum", "method": {"name": "harmonic phonons by finite displacements in r²SCAN", "program": "The DFT code for the forces and phonopy 4.13 for the interpolation, with our own scripts for the force constants and sums", "known_error": "In our tests of r²SCAN on insulators without moments, the highest optical frequency at Γ, without any longitudinal shift, was typically 1.3% from the measured one (91 crystals) and the entropy at 298 K 1.2% (62), with nine in ten within about 6 and 4%, but one soft polar mode was 30% too low."}, "notes": ["The force constants are from frozen waves at 6 distinct wavevectors, on a superlattice that is at least 12 Å across.", "The LO–TO splitting is from Born charges and ε∞ found by perturbation theory with r²SCAN.", "The optical frequencies at Γ are without the shift of the longitudinal modes.", "The sums over the modes are given whether or not the crystal survives to each temperature, and leave out anharmonicity and thermal expansion.", "An instability between the calculated wavevectors could be missed, as could a weak one to a uniform strain.", "The Debye temperature is that of a Debye spectrum with the same mean frequency, and can lie far from the usual one, which rests on the sound waves.", "The dispersion's lines are in the reciprocal axes of the conventional cell, and run from Γ up to the wave that doubles the primitive cell. A point with * is interpolated, which is least sure for the lowest branches, and can make a real mode imaginary. At ζ = 0 the longitudinal modes have their shift for that direction.", "Wavevectors q are in the reciprocal axes of the conventional cell. After ≡ comes the shortest equivalent one.", "The remaining notes are on the crystal's structure and ground state.", "A crystal with this formula and space group has been made, but this one began from another, predicted structure, and needn't have the same arrangement of atoms.", "r²SCAN puts Cu's and Ag's filled d levels too high, so such a compound's gap is typically 0.6 to 1.1 eV too narrow, and can close."], "caution": "The crystal's structure or ground state is in some doubt; see the notes after the results.", "values": {"has_imaginary_modes": false, "highest_frequency_cm-1": 581, "optical_frequencies_at_gamma_cm-1": [70, 72, 73, 83, 91, 96, 112, 116, 123, 151, 165, 174, 191, 208, 241, 260, 260, 275, 277, 286, 291, 302, 308, 312, 332, 351, 358, 383, 427, 475, 501, 552, 553], "highest_longitudinal_frequency_at_gamma_cm-1": 581, "frequencies_at_zone_boundary_cm-1": {"q = (0, 0, 1/2)": [57, 57, 62, 62, 80, 80, 94, 94, 112, 112, 120, 120, 172, 172, 181, 181, 214, 214, 259, 259, 279, 279, 291, 291, 300, 300, 315, 315, 358, 358, 415, 415, 499, 499, 552, 552], "q = (1, 0, 0) ≡ (0, 1, 0)": [58, 62, 69, 72, 77, 79, 83, 89, 97, 112, 119, 132, 154, 173, 176, 193, 218, 239, 249, 260, 266, 277, 288, 292, 299, 300, 318, 320, 358, 360, 383, 421, 494, 507, 556, 572], "q = (1/2, 1/2, 0)": [65, 68, 77, 78, 79, 87, 88, 91, 103, 108, 127, 128, 152, 178, 186, 200, 216, 241, 244, 251, 273, 281, 286, 293, 302, 303, 314, 319, 341, 354, 384, 422, 481, 511, 560, 575], "q = (1/2, 1/2, 1/2)": [68, 70, 74, 76, 78, 82, 87, 90, 100, 109, 118, 123, 179, 179, 185, 188, 220, 222, 249, 253, 271, 279, 281, 288, 298, 306, 315, 317, 356, 359, 405, 407, 500, 502, 562, 571], "q = (1, 0, 1/2) ≡ (0, 1, 1/2)": [70, 70, 76, 76, 82, 82, 94, 94, 107, 107, 125, 125, 181, 181, 185, 185, 221, 221, 254, 254, 279, 279, 293, 293, 297, 297, 307, 307, 353, 353, 408, 408, 504, 504, 559, 559]}, "dispersion_cm-1": {"(ζ, 0, 0)": {"ζ = 0": [0, 0, 0, 70, 72, 73, 83, 91, 96, 112, 116, 123, 151, 167, 174, 191, 209, 241, 260, 261, 276, 277, 286, 292, 302, 308, 313, 332, 352, 358, 383, 427, 475, 504, 553, 579], "ζ = 1/2*": [60, 64, 73, 78, 81, 83, 89, 91, 101, 112, 128, 129, 152, 180, 186, 200, 216, 242, 248, 250, 272, 281, 286, 295, 299, 305, 314, 319, 340, 354, 384, 422, 481, 510, 561, 575], "ζ = 1": [58, 62, 69, 72, 77, 79, 83, 89, 97, 112, 119, 132, 154, 173, 176, 193, 218, 239, 249, 260, 266, 277, 288, 292, 299, 300, 318, 320, 358, 360, 383, 421, 494, 507, 556, 572]}, "(0, ζ, 0)": {"ζ = 0": [0, 0, 0, 70, 72, 73, 83, 91, 96, 112, 116, 123, 151, 165, 175, 192, 208, 241, 261, 261, 275, 277, 288, 291, 302, 311, 312, 332, 351, 360, 383, 429, 494, 501, 552, 562], "ζ = 1/2*": [36, 51, 70, 72, 78, 82, 85, 87, 92, 106, 116, 122, 151, 168, 177, 193, 213, 240, 251, 262, 273, 276, 288, 296, 299, 302, 314, 327, 356, 360, 383, 425, 493, 505, 554, 567], "ζ = 1": [58, 62, 69, 72, 77, 79, 83, 89, 97, 112, 119, 132, 154, 173, 176, 193, 218, 239, 249, 260, 266, 277, 288, 292, 299, 300, 318, 320, 358, 360, 383, 421, 494, 507, 556, 572]}, "(0, 0, ζ)": {"ζ = 0": [0, 0, 0, 70, 72, 74, 83, 91, 96, 112, 116, 123, 151, 165, 174, 191, 208, 241, 260, 261, 275, 281, 286, 293, 302, 308, 313, 332, 353, 358, 414, 427, 475, 508, 552, 553], "ζ = 1/4*": [36, 37, 67, 70, 75, 78, 81, 93, 100, 114, 114, 123, 157, 169, 177, 187, 206, 237, 257, 260, 277, 280, 285, 298, 301, 306, 312, 322, 355, 358, 413, 422, 485, 506, 552, 553], "ζ = 1/2": [57, 57, 62, 62, 80, 80, 94, 94, 112, 112, 120, 120, 172, 172, 181, 181, 214, 214, 259, 259, 279, 279, 291, 291, 300, 300, 315, 315, 358, 358, 415, 415, 499, 499, 552, 552]}}, "density_of_states": {"bin_width_cm-1": 40, "percent_of_modes": [0, 13, 15, 6, 10, 5, 11, 17, 6, 2, 4, 0, 5, 2, 3]}, "mean_frequency_cm-1": 243, "mean_frequency_by_element_cm-1": {"Cu": 118, "Si": 364, "S": 286}, "debye_temperature_of_the_mean_frequency_K": 466, "widest_gap_cm-1": 46, "branch_groups": [{"branches": 12, "range_cm-1": [0, 132], "kinetic_energy_percent": {"Cu": 80, "S": 16}}, {"branches": 16, "range_cm-1": [151, 332], "kinetic_energy_percent": {"S": 73, "Cu": 15, "Si": 12}}, {"branches": 2, "range_cm-1": [340, 360], "kinetic_energy_percent": {"S": 90}}, {"branches": 2, "range_cm-1": [383, 429], "kinetic_energy_percent": {"S": 50, "Si": 50}}, {"branches": 2, "range_cm-1": [475, 512], "kinetic_energy_percent": {"Si": 56, "S": 44}}, {"branches": 2, "range_cm-1": [552, 581], "kinetic_energy_percent": {"Si": 63, "S": 37}}], "zero_point_energy_meV_per_atom": 45.2, "vibrational_free_energy_meV_per_atom": {"50 K": 45, "100 K": 42, "200 K": 27, "298 K": 2, "600 K": -112, "1000 K": -323}, "vibrational_entropy_J_per_K_mol_atoms": {"50 K": 2.9, "100 K": 8.9, "200 K": 19.7, "298 K": 27.8, "600 K": 44.0, "1000 K": 56.4}, "isochoric_heat_capacity_J_per_K_mol_atoms": {"50 K": 5.7, "100 K": 11.9, "200 K": 18.9, "298 K": 21.7, "600 K": 24.0, "1000 K": 24.6}, "isochoric_specific_heat_at_298_K_J_per_g_K": 0.518, "mean_on_site_force_constant_N_per_m": {"Cu": 68, "Si": 263, "S": 179}, "rms_displacement_along_one_axis_at_298_K_Å": {"Cu": 0.119, "Si": 0.082, "S": 0.088}, "rms_displacement_along_one_axis_at_0_K_Å": {"Cu": 0.053, "Si": 0.048, "S": 0.049}, "rms_displacement_by_axis_at_298_K_Å": {"Cu": {"a": 0.123, "b": 0.117, "c": 0.118}, "Si": {"a": 0.081, "b": 0.082, "c": 0.082}, "S": {"a": 0.087, "b": 0.087, "c": 0.09}}}, "structure": {"cell": {"a": 6.308, "b": 11.103, "c": 6.289, "beta": 71.7}, "sites": [["Cu", "4a", -0.0003, 0.0874, -0.0027], ["Cu", "4a", 0, 0.2549, 0.5], ["Si", "4a", 0.0215, 0.4152, 0.9771], ["S", "4a", 0.3716, 0.4158, 0.8803], ["S", "4a", 0.3868, 0.0757, 0.8526], ["S", "4a", 0.3821, 0.2387, 0.3797]], "relaxed_in": "r²SCAN", "starting_structure": "a calculated one from the Open Quantum Materials Database"}, "ground_state": {"method": "r²SCAN", "program": "dft", "energy_above_hull_meV_per_atom": 6, "magnetic_order": "none"}, "notes_on_the_results": {"notes": ["The zone's boundary is listed only where a wave doubles the cell. The softest mode there has 69% of its kinetic energy on Cu and 26% on S. Cu moves furthest.", "The remaining notes are on the crystal's structure and ground state.", "The crystal's relaxation moved far from the starting structure."]}, "run_times": {"this_property": ["r²SCAN single point, 37 runs (12 atoms, 128 k-points): 19 to 34 s each on 4 vCPUs (AMD EPYC), summing to 16 min.", "r²SCAN single point, 126 runs (24 atoms, 64 k-points): 12 to 30 s each on 16 vCPUs, summing to 36 min.", "r²SCAN DFPT permittivity and Born charges with their ground state (12 atoms, 80 k-points, further k-points of its own for the field's response): 51 s on 16 vCPUs (AMD EPYC).", "phonopy, phonon spectrum and thermal properties from given force constants (12 atoms): 6 s on 4 vCPUs (AMD EPYC).", "phonopy, phonon density of states from given force constants (12 atoms): 4 s on 4 vCPUs (AMD EPYC).", "phonopy, phonon dispersion from given force constants (12 atoms): 2 s on 4 vCPUs (AMD EPYC).", "Together these used 11 vCPU-hours."]}}